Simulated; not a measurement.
{"material": "amorphous Si₀.₉Sc₀.₁O₁.₉₅ on monolayer WS₂", "family": "amorphous insulators on monolayer channels", "design": {"channel": "WS2", "host": "Si", "guest": "Sc", "share": 0.1, "nitrogen": 0}, "what": "one periodic stack of amorphous Si₀.₉Sc₀.₁O₁.₉₅ and monolayer WS₂, with two interfaces", "formula": "Sc4W12H8O88S24Si39", "method": "A stack is periodic, with one perfect trigonal prismatic sheet of 12 formula units between the two faces of a film of the insulator. The film was melted and quenched alone by the learned potential PET-MAD, with every mass set to 25 u, and four hydrogens on each face, which extra anions balance (two H₂O in an oxide). Restraints kept it within 21 Å, the anions apart, and each hydrogen on an anion near its face. That potential, with D3's dispersion, laid the sheet on the film and set the stack's height. Then r²SCAN+rVV10 relaxed its atoms for up to about eight steps at Γ, and r²SCAN at one other k-point lined up the sheet and the film's middle by the potentials at their atoms. The insulator's edges are medians over 6 cells of the glass alone, which PET-MAD quenched and r²SCAN relaxed. They are from PBE0 with 1/ε∞ of exact exchange, in one snapshot of PET-MAD's zero-point and 300 K vibrations. The sheet is cut from the 2H crystal, as r²SCAN+rVV10 relaxes that. Its edges are the free sheet's in HSE06, each moved as spin–orbit coupling moves r²SCAN's. The code is our DFT code, but for the crystal, the spin–orbit shifts and the glass's ε∞, which are VASP's. VASP is version 6.6.1, in our patched build r9 for the channel, and its unpatched build for the permittivity. Stacks and cells of the glass are tested by their structures, with limits of our own, and those that fail are left out of the means. A stack fails if its film flew apart in the melt, if its film is polarised, if it holds a molecule of N₂, or if it partly crystallised. A cell of the glass fails for either of the last two reasons, and also counts as partly crystallised if neighbouring cations' bond-order vectors q₆ overlap by over 0.5 on average. One with a bond between two anions is also run in r²SCAN on 2×2×2 k-points, and fails unless it has a gap of at least 0.5 eV there. Any that fail several tests are counted under only one. The method's own check against measurements was made without these tests. A film counts as polarised if its ions' formal charges, such as −2 for O, add up to a dipole of over 15 e Å, or if its potential varies by over 1 eV with depth. That potential is r²SCAN's at the atoms, less the bulk glass's, averaged over each of six layers 3 Å deep, and without the part that the two surfaces share in the median of this design's films. In 3 of the 6 cells of the glass that count, the conduction edge passes over a different number of empty levels in the snapshot than at rest, so its shift with the vibrations is partly a change of level.", "check_against_measurements": {"summary": "This method failed its check, against 20 barriers for holes by photoemission on MoS₂ and WS₂ of one or more layers. A change of insulator was 1.31 eV off (root mean square), where 0.5 was allowed and predicting no change gives 1.28. The values were 1.0 eV off, and the worst, one each of TiO₂ and ZnO, 2.5 eV. Three changes of channel on silica were 0.95 eV off, against 0.57. Six conduction edges by internal photoemission were from 0.4 eV too low to 1.4 eV too high. These figures are from before hydrogen was tethered to the anions in the melt. The channel's gap, which the barrier for electrons subtracts, is unchecked, as are the density, the permittivity and the bonds.", "properties": {}}, "caveats": ["A stack has a gap if r²SCAN gives it over 0.3 eV at its one k-point. The others are averaged in, and the mean is unsound if they are the majority.", "By our own rule, a cell is partly crystallised if its cations' strongest Bragg peak is over half a perfect crystal's. Glassy ones have 0.15 to 0.4 of it, and some lie between.", "The hybrid's gaps of these glasses can miss those of real films by about 2 eV either way. Silica's is 9.9 eV against a measured 8.9 (Afanas'ev and Stesmans, 2000).", "The quick quench leaves defects in some films, such as molecules of water, or silicon with under four anions."], "caution": "Some of these results are doubtful; see the notes after them.", "against_photoemission": "This very pair wasn't compared. In the check's SiO₂ on monolayer WS₂, the barrier for holes is 0.97 eV above one group's measured value. In the check's SiO₂ on multilayer WS₂, the insulator's conduction edge over the channel's valence edge is 0.59 eV above one group's measured value, and the barrier for holes is 0.85 eV above one group's measured value. This design may miss by another amount.", "this_stack": {"electron_barrier_ev": 1.754, "hole_barrier_ev": 5.278, "r2scan_gap_at_one_k_point_ev": 2.471}, "mean_of_all_stacks": {"electron_barrier_ev": 2.658, "hole_barrier_ev": 4.379, "percent_with_a_gap": 100.0}, "stacks_in_the_mean": "7 of 16", "partly_crystallised": false, "strongest_bragg_peak_of_the_cations": 0.303, "closest_pair_across_without_hydrogen": {"atoms": "S–O", "angstrom": 2.97}, "hydrogens_on_no_anion": 0, "oxygens_with_two_or_more_hydrogens": 0, "silicons_with_under_four_anions": 0, "quench_ps": 14.1, "structure_from_learned_potential": {"lattice_angstrom": [[10.97, 0.0, 0.0], [-5.485, 9.5, 0.0], [0.0, 0.0, 28.078]], "sites_fractional": [["W", 0.1331, 0.6322, 0.0577], ["S", 0.7987, 0.2981, 0.0028], ["S", 0.7992, 0.2984, 0.1135], ["W", 0.2985, 0.9644, 0.0567], ["S", 0.9655, 0.6321, 0.0031], ["S", 0.9668, 0.6323, 0.1137], ["W", 0.1328, 0.1322, 0.0578], ["S", 0.8001, 0.799, 0.0028], ["S", 0.8002, 0.7991, 0.1142], ["W", 0.3001, 0.4659, 0.0577], ["S", 0.9655, 0.1317, 0.0026], ["S", 0.967, 0.1332, 0.1137], ["W", 0.4665, 0.7989, 0.0578], ["S", 0.1327, 0.4648, 0.0023], ["S", 0.1332, 0.4658, 0.1133], ["W", 0.4657, 0.2989, 0.0577], ["S", 0.131, 0.9651, 0.0017], ["S", 0.1344, 0.9668, 0.1132], ["W", 0.633, 0.6323, 0.0583], ["S", 0.2994, 0.2987, 0.0025], ["S", 0.2995, 0.2998, 0.1131], ["W", 0.7992, 0.9652, 0.0585], ["S", 0.4669, 0.6322, 0.0022], ["S", 0.4658, 0.6322, 0.1136], ["W", 0.632, 0.1314, 0.058], ["S", 0.2992, 0.7973, 0.0016], ["S", 0.2995, 0.7995, 0.113], ["W", 0.7993, 0.4652, 0.0583], ["S", 0.4667, 0.1328, 0.0016], ["S", 0.4631, 0.1303, 0.112], ["W", 0.9665, 0.7992, 0.0583], ["S", 0.6335, 0.466, 0.0024], ["S", 0.6323, 0.4645, 0.1135], ["W", 0.966, 0.2986, 0.0579], ["S", 0.6337, 0.9659, 0.0024], ["S", 0.6321, 0.9661, 0.1139], ["O", 0.3273, 0.1925, 0.4133], ["O", 0.1003, 0.521, 0.4421], ["O", 0.9606, 0.8225, 0.3209], ["O", 0.9624, 0.0457, 0.5332], ["Si", 0.722, 0.4988, 0.2635], ["O", 0.3172, 0.2404, 0.8346], ["Si", 0.3403, 0.8827, 0.5627], ["Si", 0.2963, 0.6639, 0.6365], ["O", 0.5926, 0.9769, 0.463], ["O", 0.1072, 0.0766, 0.6837], ["O", 0.9163, 0.4307, 0.6181], ["O", 0.3426, 0.8015, 0.5117], ["Si", 0.7938, 0.6554, 0.6111], ["Si", 0.2652, 0.8162, 0.7223], ["O", 0.6852, 0.5271, 0.3167], ["Si", 0.2418, 0.4535, 0.7794], ["O", 0.6645, 0.707, 0.8237], ["O", 0.6758, 0.5943, 0.7445], ["Si", 0.9816, 0.7855, 0.2649], ["O", 0.2252, 0.966, 0.3562], ["O", 0.7855, 0.0338, 0.7082], ["Sc", 0.5362, 0.8012, 0.4927], ["O", 0.0245, 0.2857, 0.4882], ["O", 0.1888, 0.973, 0.8574], ["Si", 0.2911, 0.0887, 0.8183], ["Si", 0.2358, 0.8551, 0.4862], ["O", 0.911, 0.8949, 0.8779], ["Si", 0.7202, 0.96, 0.7582], ["O", 0.0245, 0.7243, 0.8937], ["O", 0.6288, 0.6019, 0.6121], ["O", 0.6447, 0.3936, 0.6903], ["O", 0.9369, 0.4526, 0.9125], ["Si", 0.0879, 0.4558, 0.4945], ["Si", 0.1029, 0.8143, 0.3374], ["O", 0.333, 0.4444, 0.4132], ["O", 0.207, 0.0358, 0.7685], ["Si", 0.219, 0.052, 0.7109], ["O", 0.0881, 0.6985, 0.376], ["O", 0.6914, 0.8396, 0.5384], ["O", 0.1974, 0.3186, 0.7477], ["Si", 0.4623, 0.5336, 0.6179], ["Si", 0.5183, 0.2358, 0.6882], ["O", 0.1353, 0.511, 0.7635], ["O", 0.5996, 0.5299, 0.4046], ["O", 0.0323, 0.9156, 0.2277], ["Si", 0.0307, 0.6164, 0.4259], ["O", 0.8694, 0.3129, 0.3653], ["O", 0.3774, 0.425, 0.5748], ["O", 0.4152, 0.5574, 0.7767], ["Sc", 0.212, 0.2894, 0.6825], ["Sc", 0.9247, 0.1707, 0.3675], ["Si", 0.8336, 0.9154, 0.5677], ["O", 0.8206, 0.5639, 0.5715], ["O", 0.2128, 0.4117, 0.836], ["O", 0.7835, 0.3902, 0.2623], ["Sc", 0.0827, 0.1344, 0.458], ["O", 0.1271, 0.2213, 0.3811], ["O", 0.1202, 0.7315, 0.7511], ["O", 0.9423, 0.7876, 0.8102], ["O", 0.8396, 0.6444, 0.6657], ["O", 0.8624, 0.0894, 0.4342], ["O", 0.7256, 0.1154, 0.2528], ["O", 0.9777, 0.2502, 0.6653], ["O", 0.7138, 0.141, 0.6358], ["O", 0.1986, 0.6282, 0.8863], ["O", 0.8844, 0.8128, 0.5898], ["O", 0.4981, 0.0062, 0.5742], ["O", 0.143, 0.2208, 0.9056], ["Si", 0.7781, 0.3491, 0.4012], ["O", 0.6335, 0.3234, 0.3768], ["O", 0.5942, 0.2204, 0.1997], ["O", 0.3268, 0.1977, 0.2147], ["O", 0.2346, 0.929, 0.5374], ["O", 0.5744, 0.4315, 0.233], ["Si", 0.0214, 0.3725, 0.625], ["Si", 0.7642, 0.5417, 0.7115], ["O", 0.2424, 0.2623, 0.4998], ["Si", 0.5104, 0.0468, 0.7727], ["O", 0.8789, 0.5131, 0.7394], ["O", 0.9808, 0.5484, 0.8245], ["O", 0.9668, 0.4649, 0.5266], ["O", 0.8441, 0.0401, 0.3153], ["Si", 0.0261, 0.5717, 0.7694], ["O", 0.435, 0.6691, 0.6156], ["Si", 0.7436, 0.1104, 0.4648], ["O", 0.2509, 0.9321, 0.6904], ["Si", 0.6065, 0.1558, 0.5999], ["O", 0.0257, 0.2873, 0.5786], ["O", 0.3045, 0.7205, 0.6895], ["O", 0.1194, 0.7718, 0.2821], ["O", 0.8386, 0.9638, 0.7938], ["O", 0.6101, 0.7973, 0.745], ["O", 0.8374, 0.0068, 0.6146], ["O", 0.8443, 0.6498, 0.2431], ["O", 0.3903, 0.8883, 0.7605], ["O", 0.3941, 0.4361, 0.9026], ["O", 0.8642, 0.513, 0.4205], ["O", 0.3194, 0.9588, 0.443], ["Si", 0.8467, 0.4348, 0.567], ["O", 0.4776, 0.5219, 0.4912], ["Si", 0.2655, 0.3242, 0.8693], ["Si", 0.028, 0.8464, 0.8613], ["O", 0.4461, 0.102, 0.8141], ["O", 0.3981, 0.4504, 0.666], ["Si", 0.2981, 0.304, 0.3836], ["O", 0.6962, 0.2884, 0.5643], ["O", 0.7853, 0.1344, 0.5229], ["O", 0.2406, 0.506, 0.518], ["O", 0.5511, 0.144, 0.7256], ["O", 0.0838, 0.7296, 0.4699], ["O", 0.4166, 0.3548, 0.3416], ["O", 0.1755, 0.4959, 0.6386], ["Si", 0.5832, 0.4315, 0.3591], ["O", 0.3631, 0.2094, 0.7024], ["O", 0.6489, 0.0381, 0.7865], ["Si", 0.0366, 0.5864, 0.8789], ["Si", 0.5839, 0.6542, 0.771], ["Si", 0.487, 0.2583, 0.2305], ["O", 0.5247, 0.1993, 0.2798], ["O", 0.0903, 0.9727, 0.4354], ["Si", 0.4888, 0.558, 0.4337], ["Si", 0.828, 0.8363, 0.8257], ["O", 0.2627, 0.7635, 0.6026], ["O", 0.5234, 0.7157, 0.4312], ["Si", 0.3311, 0.4187, 0.5199], ["Si", 0.6709, 0.2226, 0.2516], ["Si", 0.2407, 0.022, 0.4107], ["O", 0.5048, 0.1852, 0.6336], ["Si", 0.9461, 0.186, 0.5348], ["O", 0.743, 0.2511, 0.4481], ["Si", 0.8254, 0.0992, 0.6563], ["H", 0.8535, 0.9578, 0.3116], ["H", 0.2531, 0.1045, 0.2234], ["H", 0.7696, 0.0835, 0.2776], ["H", 0.9718, 0.9036, 0.2011], ["H", 0.0627, 0.135, 0.8946], ["H", 0.4715, 0.5145, 0.8868], ["H", 0.2209, 0.5578, 0.8753], ["H", 0.8372, 0.4039, 0.9071]]}, "structure_after_r2scan": {"lattice_angstrom": [[10.97, 0.0, 0.0], [-5.485, 9.5, 0.0], [0.0, 0.0, 28.078]], "sites_fractional": [["W", 0.0913, 0.596, 0.057], ["S", 0.7575, 0.2627, 0.0013], ["S", 0.759, 0.2626, 0.1128], ["W", 0.2575, 0.929, 0.0566], ["S", 0.924, 0.5965, 0.0018], ["S", 0.9248, 0.5961, 0.1132], ["W", 0.0909, 0.0964, 0.057], ["S", 0.7574, 0.7626, 0.0014], ["S", 0.7579, 0.7631, 0.1133], ["W", 0.2583, 0.4296, 0.0571], ["S", 0.9241, 0.0957, 0.001], ["S", 0.9246, 0.0966, 0.1129], ["W", 0.4246, 0.7633, 0.0573], ["S", 0.0925, 0.4297, 0.0011], ["S", 0.0913, 0.4294, 0.1129], ["W", 0.4242, 0.2624, 0.0572], ["S", 0.0903, 0.9293, 0.0009], ["S", 0.0914, 0.9298, 0.1126], ["W", 0.5912, 0.5962, 0.0574], ["S", 0.2579, 0.2623, 0.0017], ["S", 0.2574, 0.2628, 0.1129], ["W", 0.7577, 0.9296, 0.0572], ["S", 0.4252, 0.5972, 0.0016], ["S", 0.4245, 0.5963, 0.1132], ["W", 0.591, 0.0961, 0.0572], ["S", 0.2581, 0.7626, 0.0011], ["S", 0.2574, 0.763, 0.113], ["W", 0.7578, 0.4293, 0.0574], ["S", 0.4245, 0.0962, 0.001], ["S", 0.4227, 0.0944, 0.1125], ["W", 0.924, 0.7627, 0.0572], ["S", 0.5913, 0.4295, 0.0014], ["S", 0.5909, 0.429, 0.1131], ["W", 0.9251, 0.263, 0.0567], ["S", 0.5911, 0.9295, 0.0013], ["S", 0.5912, 0.93, 0.1133], ["O", 0.3302, 0.2045, 0.4138], ["O", 0.1135, 0.5339, 0.4428], ["O", 0.9715, 0.8289, 0.3217], ["O", 0.9795, 0.0578, 0.5345], ["Si", 0.7346, 0.5034, 0.2637], ["O", 0.3194, 0.2415, 0.8351], ["Si", 0.3534, 0.8956, 0.5625], ["Si", 0.3114, 0.6771, 0.6357], ["O", 0.6099, 0.9922, 0.4643], ["O", 0.1233, 0.0875, 0.6829], ["O", 0.9282, 0.4393, 0.6183], ["O", 0.3562, 0.816, 0.5112], ["Si", 0.8085, 0.6668, 0.6109], ["Si", 0.281, 0.8279, 0.7216], ["O", 0.7043, 0.5316, 0.318], ["Si", 0.2557, 0.4623, 0.779], ["O", 0.6793, 0.7162, 0.8226], ["O", 0.6893, 0.6035, 0.7432], ["Si", 0.9935, 0.7922, 0.2657], ["O", 0.2357, 0.9771, 0.3564], ["O", 0.799, 0.0455, 0.7086], ["Sc", 0.5514, 0.8155, 0.4935], ["O", 0.0412, 0.2989, 0.4887], ["O", 0.2015, 0.972, 0.8563], ["Si", 0.3015, 0.0936, 0.8185], ["Si", 0.2489, 0.8698, 0.4863], ["O", 0.9259, 0.9023, 0.8766], ["Si", 0.7335, 0.9689, 0.7584], ["O", 0.0292, 0.7239, 0.8933], ["O", 0.644, 0.6158, 0.6119], ["O", 0.6595, 0.4029, 0.6893], ["O", 0.9346, 0.4465, 0.9083], ["Si", 0.1023, 0.4682, 0.495], ["Si", 0.1152, 0.8238, 0.3377], ["O", 0.3433, 0.4573, 0.413], ["O", 0.2207, 0.0429, 0.7679], ["Si", 0.2341, 0.0625, 0.7107], ["O", 0.1023, 0.7104, 0.3771], ["O", 0.7079, 0.853, 0.5388], ["O", 0.211, 0.3278, 0.7467], ["Si", 0.4774, 0.5467, 0.6177], ["Si", 0.5327, 0.2453, 0.6886], ["O", 0.152, 0.5223, 0.7619], ["O", 0.6114, 0.549, 0.403], ["O", 0.0401, 0.9251, 0.2304], ["Si", 0.0433, 0.6291, 0.4269], ["O", 0.8755, 0.325, 0.3669], ["O", 0.3931, 0.4375, 0.5747], ["O", 0.429, 0.5657, 0.7761], ["Sc", 0.2284, 0.2997, 0.6818], ["Sc", 0.9339, 0.185, 0.366], ["Si", 0.8501, 0.9281, 0.5682], ["O", 0.8335, 0.574, 0.5713], ["O", 0.2232, 0.4187, 0.835], ["O", 0.7879, 0.3884, 0.2603], ["Sc", 0.1014, 0.1538, 0.4554], ["O", 0.1375, 0.2375, 0.3793], ["O", 0.1328, 0.7395, 0.7481], ["O", 0.9557, 0.7939, 0.809], ["O", 0.8545, 0.6544, 0.6652], ["O", 0.879, 0.1076, 0.4341], ["O", 0.7089, 0.1065, 0.2551], ["O", 0.9913, 0.262, 0.6656], ["O", 0.7271, 0.1506, 0.6358], ["O", 0.201, 0.6254, 0.8875], ["O", 0.9002, 0.8242, 0.5898], ["O", 0.5123, 0.0164, 0.5741], ["O", 0.121, 0.2092, 0.8991], ["Si", 0.7879, 0.3625, 0.4039], ["O", 0.6394, 0.3346, 0.3823], ["O", 0.5799, 0.2172, 0.2024], ["O", 0.3269, 0.221, 0.2235], ["O", 0.249, 0.9437, 0.5377], ["O", 0.5848, 0.4436, 0.2353], ["Si", 0.0358, 0.3842, 0.6253], ["Si", 0.7786, 0.551, 0.7109], ["O", 0.2568, 0.2759, 0.5001], ["Si", 0.5239, 0.0564, 0.7732], ["O", 0.8929, 0.5207, 0.7379], ["O", 0.9955, 0.5586, 0.8227], ["O", 0.9812, 0.4765, 0.5272], ["O", 0.8498, 0.0503, 0.3156], ["Si", 0.0409, 0.5807, 0.7679], ["O", 0.4486, 0.6811, 0.6139], ["Si", 0.7612, 0.1261, 0.4659], ["O", 0.2695, 0.9454, 0.6897], ["Si", 0.6198, 0.166, 0.6002], ["O", 0.0442, 0.3002, 0.5793], ["O", 0.3261, 0.7367, 0.6885], ["O", 0.1329, 0.7806, 0.283], ["O", 0.8533, 0.9725, 0.7932], ["O", 0.6238, 0.8067, 0.7445], ["O", 0.8531, 0.0179, 0.6155], ["O", 0.86, 0.6538, 0.2442], ["O", 0.4026, 0.8981, 0.7611], ["O", 0.3737, 0.4181, 0.9077], ["O", 0.8765, 0.5272, 0.4225], ["O", 0.3313, 0.9743, 0.4432], ["Si", 0.8594, 0.4446, 0.5671], ["O", 0.4911, 0.5344, 0.4904], ["Si", 0.257, 0.3177, 0.8691], ["Si", 0.0395, 0.8487, 0.8609], ["O", 0.4593, 0.1131, 0.814], ["O", 0.4133, 0.4651, 0.666], ["Si", 0.3086, 0.3188, 0.3822], ["O", 0.7086, 0.2985, 0.5645], ["O", 0.8042, 0.1481, 0.5241], ["O", 0.2556, 0.5198, 0.5185], ["O", 0.5656, 0.153, 0.7257], ["O", 0.097, 0.7428, 0.4709], ["O", 0.4298, 0.368, 0.3417], ["O", 0.1886, 0.5103, 0.6387], ["Si", 0.5959, 0.4433, 0.3598], ["O", 0.3784, 0.2212, 0.7029], ["O", 0.6618, 0.0463, 0.7869], ["Si", 0.0403, 0.5855, 0.8785], ["Si", 0.5976, 0.663, 0.7705], ["Si", 0.4876, 0.2704, 0.2345], ["O", 0.5296, 0.2139, 0.2839], ["O", 0.0995, 0.9842, 0.4355], ["Si", 0.4992, 0.5724, 0.4329], ["Si", 0.8427, 0.8441, 0.8248], ["O", 0.2748, 0.7747, 0.6018], ["O", 0.5296, 0.729, 0.432], ["Si", 0.3462, 0.4323, 0.5198], ["Si", 0.6646, 0.2219, 0.2525], ["Si", 0.2496, 0.0336, 0.4105], ["O", 0.5168, 0.1931, 0.6339], ["Si", 0.965, 0.1985, 0.5354], ["O", 0.7594, 0.2677, 0.4514], ["Si", 0.8395, 0.1105, 0.6568], ["H", 0.8551, 0.9661, 0.3107], ["H", 0.2537, 0.1233, 0.2245], ["H", 0.7632, 0.0842, 0.2786], ["H", 0.004, 0.9072, 0.1982], ["H", 0.0486, 0.1172, 0.8886], ["H", 0.4485, 0.509, 0.8982], ["H", 0.2238, 0.5548, 0.8773], ["H", 0.8346, 0.4095, 0.9076]]}, "definitions": "The barrier for holes is the channel's valence edge less the insulator's, and that for electrons is the insulator's conduction edge less the channel's. By our own rule, the glass's valence edge passes over one filled level for every 20 anions, which in oxides usually puts it 0.2 to 0.7 eV under the highest, and with nitrogen can put it further. Its conduction edge passes over up to as many empty levels that are spread over fewer than ten atoms.", "notes_on_the_results": {"caveats": ["The barriers rest on the dipoles of the film's faces, which the potential and the assumed amount of hydrogen set, and the standard errors leave that out. The potential feels no long-range field, and nothing keeps a film unpolarised. So a stack's barriers are for the film's middle, between faces whose own can differ by up to 1 eV in the stacks that count. An insulator that is grown on a sheet may meet it quite differently, and its screening of the sheet's gap isn't included."]}, "run_times": ["r²SCAN and HSE06 on the channel in our DFT code, 2 runs (3 to 12 atoms): 22 to 28 s each on 16 vCPUs (AMD EPYC, Intel Xeon).", "melt, quench and vibrations of the glass with PET-MAD, 6 runs (115 atoms): 929 to 3,135 s each on 4 vCPUs (AMD EPYC, Intel Xeon).", "r²SCAN relaxation of the glass in our DFT code, 6 runs (115 atoms): 183 to 496 s each on 16 vCPUs (AMD EPYC, Intel Xeon).", "levels of the glass in our DFT code, once with HSE06 and twice with dielectric-dependent PBE0, 6 runs (115 atoms): 244 to 432 s each on 16 vCPUs (AMD EPYC, Intel Xeon).", "melt and quench of the film with PET-MAD, 16 runs (139 atoms): 1,006 to 2,471 s each on 4 vCPUs (AMD EPYC, Intel Xeon).", "relaxation of the sheet on the film with PET-MAD and D3, 16 runs (175 atoms): 314 to 818 s each on 4 vCPUs (AMD EPYC, Intel Xeon).", "r²SCAN+rVV10 relaxation of the stack in our DFT code, 16 runs (175 atoms): 59 to 220 s each on 16 vCPUs (AMD EPYC, Intel Xeon)."]}